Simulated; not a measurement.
{"formula": "Cr3RhN", "space_group": "Pm-3m", "property": "altermagnetism and spin splitting", "method": {"name": "r²SCAN", "program": "dft", "known_error": "Its classing of a given order agreed with a second analysis for all 137 antiferromagnets in our tests, so it is as sure as the calculated order and structure."}, "notes": ["In the calculated order, spins are opposed in half of the Cr–Cr pairs at 2.78 Å and in all at 3.93 Å. The real crystal's pattern can be another.", "The remaining notes are on the crystal's structure and ground state.", "A non-collinear magnetic order, of which none was calculated, may be lower.", "r²SCAN can give a metal moments that are too large, or that the real one lacks, and can choose the wrong order.", "r²SCAN puts the magnetic metals Cr, Fe and Co too low in energy beside many of their compounds, so this crystal's energy above the hull may be too high."], "caution": "The crystal's structure or ground state is in some doubt; see the notes after the results.", "values": {"is_altermagnet": false, "largest_spin_moment_within_a_sphere_μB": 2.32}, "structure": {"cell": {"a": 3.927}, "sites": [["Cr", "3c", 0, 0.5, 0.5], ["Rh", "1a", 0, 0, 0], ["N", "1b", 0.5, 0.5, 0.5]], "relaxed_in": "r²SCAN", "starting_structure": "a calculated one from the Materials Project"}, "ground_state": {"method": "r²SCAN", "program": "dft", "energy_above_hull_meV_per_atom": 69, "magnetic_order": "antiferromagnetic"}, "notes_on_the_results": {"notes": ["It isn't an altermagnet, since a translation takes one spin's atoms to the other's, which makes the two spins' bands the same at every k-point. None of the orders that were searched is one.", "The remaining notes are on the crystal's structure and ground state.", "In its magnetic order, a distortion strains the crystal by up to 2.6%, which is averaged out in the structure that is given."]}}